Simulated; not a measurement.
{"formula": "Ba2SrPt4Sb3", "space_group": "P-4m2", "property": "orbital make-up of the electronic states", "method": {"name": "r²SCAN+rVV10, with Löwdin's projections of the states", "program": "our DFT code", "known_error": "In our tests on 61 crystals, our DFT code and VASP agreed within 0.05 eV on a centre and 1 point on a share nine times in ten, but another choice of orbitals often changes a share by 10 to 60% of itself, and typically moves a centre by 0.1 eV, or by 0.3 for an early metal's d and 0.7 for a metal's p."}, "notes": ["Our DFT code projects the states on free atoms' orbitals, made orthogonal by Löwdin's method, and our own script averages over energy, so counts and shares are approximate.", "A shell's centre is the mean energy of the middle 80% of its filled states, over all its element's atoms, and its marks are the means around their 10% and 90% points. Its count includes its share of the bonds, so a formally empty shell has one too.", "Energies are from the Fermi level, and states are counted down to −12 eV, or −17 for Ba 5p, Sb 5s and Sb 5p. A shell may have gaps between its marks, so its centre is a mean and needn't be a level. Weight in a distant band can pull a mark far out, and the centre too.", "Densities of states are of both spins, and are converged to about 5%, except beside narrow peaks and in dips. Those at the Fermi level are averaged over about 0.1 eV, so beside a steep edge they take in its tail.", "The rest of the states lies in shells that aren't named, such as most elements' outer s, or in no orbital, as between the atoms. Most metals' empty p shells aren't projected on, so their neighbours' counts and shares take in part of that weight.", "The empty d shells of Ba and Sr are projected on for the shares, and not for the counts.", "The d shells of Ba and Sr are wide enough to take in part of the neighbours' states, so their weight at the Fermi level can be too high.", "These states are calculated without spin–orbit coupling, which would split Ba 5p, Pt 5d and Sb 5p."], "structure": {"cell": {"a": 4.763, "c": 11.065}, "sites": [["Ba", "2g", 0, 0.5, 0.2688], ["Sr", "1a", 0, 0, 0], ["Pt", "1c", 0.5, 0.5, 0.5], ["Pt", "1d", 0, 0, 0.5], ["Pt", "2g", 0, 0.5, 0.8526], ["Sb", "1b", 0.5, 0.5, 0], ["Sb", "2g", 0, 0.5, 0.6155]], "relaxed_in": "r²SCAN+rVV10", "starting_structure": "a calculated one from the Alexandria database"}, "values": {"filled_shells": {"Ba 5p": {"electrons_per_atom": 6.0, "centre_eV": -13.71, "lower_mark_eV": -13.9, "upper_mark_eV": -13.1}, "Pt 5d": {"electrons_per_atom": 9.3, "centre_eV": -3.23, "lower_mark_eV": -4.7, "upper_mark_eV": -1.7}, "Sb 5s": {"electrons_per_atom": 1.7, "centre_eV": -9.95, "lower_mark_eV": -10.9, "upper_mark_eV": -4.5}, "Sb 5p": {"electrons_per_atom": 3.8, "centre_eV": -3.56, "lower_mark_eV": -5.8, "upper_mark_eV": -0.6}}, "states_at_the_fermi_level_per_eV_per_atom": 0.42, "mean_states_per_eV_per_atom_in_ranges_from_the_fermi_level": {"−1.5 to 0 eV": 0.53, "−0.3 to 0 eV": 0.38, "0 to 0.3 eV": 0.41, "0 to 1.5 eV": 0.4}, "shares_at_the_fermi_level_percent": {"Sb 5p": 30, "Pt 5d": 29, "Ba 5d": 20, "Sr 4d": 5, "Sb 5s": 3, "the rest": 13}, "states_at_the_fermi_level_per_eV_per_atom_of_its_element": {"Ba 5d": 0.42, "Sr 4d": 0.23, "Pt 5d": 0.3, "Sb 5s": 0.044, "Sb 5p": 0.41}}, "ground_state": {"method": "r²SCAN+rVV10", "program": "our DFT code", "energy_above_hull_meV_per_atom": 101, "magnetic_order": "none"}, "notes_on_the_results": {"notes": ["Within 1.5 eV of the Fermi level the density of states, per eV and atom and averaged over about 0.1 eV, is highest (0.74) at −0.95 eV. It stays above half of that from −1.53 to −0.28 eV, which reaches beyond those 1.5 eV. Within 1.5 eV of the Fermi level it is lowest (0.33) at +1.00 eV."]}, "run_times": {"this_property": ["Our DFT code, r²SCAN+rVV10 single point with density of states, 2 runs (10 atoms, 256 k-points, 1,176-point k-mesh for the density of states): 69 to 73 s each on 16 vCPUs (Intel Xeon).", "Of these, the runs added for the analysis of the shells (methods run: r²SCAN+rVV10) used 18 vCPU-minutes.", "Of these, the runs added for the analysis of the Fermi level (methods run: r²SCAN+rVV10) used 19 vCPU-minutes.", "A calculation may also rest on runs that weren't added for it."]}}